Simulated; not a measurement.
{"formula": "CaMg15", "space_group": "P-6m2", "property": "relaxed structure and formation energy", "method": {"name": "r²SCAN", "program": "dft", "known_error": "On alloys and other crystals with few anions or none in our tests, it missed measured formation enthalpies by 0.05 eV per atom and volumes by 1.5% on average. Its competing phases and elements may have used any of our builds. Put on one zero, their energies agreed within 0.13 meV per atom in nine of ten, but about one magnetic run in fifty ended in another state."}, "notes": ["A learned potential took the relaxation's first steps, and DFT finished it. No distortion of lower symmetry was looked for, except any that an order of spins or orbitals brings, so the crystal may be unstable against one.", "The hull is built from a list of measured and predicted phases of these elements, in the same method. Most of those were relaxed by a learned potential and then loosely by DFT, which in a few left the potential's cell as it was.", "The states at the Fermi level are averaged over about 0.1 eV.", "A label such as Mg1 counts that element's sites, in the structure's order.", "The formation energy is relative to fcc Ca and hcp Mg.", "Our list of phases has no other structure of this formula, so none was compared.", "The relaxed crystal is itself among the listed phases, one from the Materials Project."], "structure": {"cell": {"a": 6.486, "c": 10.42}, "sites": [["Ca", "1a", 0, 0, 0], ["Mg", "1b", 0, 0, 0.5], ["Mg", "2h", "1/3", "2/3", 0.2438], ["Mg", "3j", 0.5044, 0.4956, 0], ["Mg", "3k", 0.4983, 0.5017, 0.5], ["Mg", "6n", 0.8317, 0.1683, 0.2572]], "relaxed_in": "r²SCAN", "before_relaxation": {"source": "a calculated one from the Materials Project", "space_group": "P-6m2", "cell": {"a": 6.495, "c": 10.337}, "sites": [["Ca", "1a", 0, 0, 0], ["Mg", "1b", 0, 0, 0.5], ["Mg", "2h", "1/3", "2/3", 0.2443], ["Mg", "3j", 0.504, 0.496, 0], ["Mg", "3k", 0.4983, 0.5017, 0.5], ["Mg", "6n", 0.8323, 0.1677, 0.2563]]}}, "values": {"formation_energy_eV_per_atom": 0.013, "energy_above_hull_meV_per_atom": 37, "cohesive_energy_eV_per_atom": 1.72, "band_gap_eV": 0.0, "states_at_fermi_level_per_eV_per_atom": 0.45, "unenhanced_sommerfeld_coefficient_mJ_per_K2_per_mol_of_atoms": 1.06, "density_g_per_cm3": 1.77, "volume_Å3_per_atom": 23.73, "magnetic_order": "none", "dimensions_of_bonding": 3, "is_polar": false, "nearest_neighbours_Å": {"Mg–Mg": 3.15, "Ca–Mg": 3.24}, "neighbours": {"Ca": "12 Mg (6 at 3.24 and 6 at 3.28 Å) [anticuboctahedron]", "Mg1": "12 Mg (6 at 3.16 and 6 at 3.24 Å) [anticuboctahedron]", "Mg2": "12 Mg (3 at 3.19 and 9 at 3.25 Å) [anticuboctahedron]", "Mg3": "10 Mg at 3.16 to 3.33 Å and 2 Ca at 3.24 Å [anticuboctahedron]", "Mg4": "12 Mg at 3.15 to 3.28 Å [anticuboctahedron]", "Mg5": "11 Mg at 3.15 to 3.28 Å and 1 Ca at 3.28 Å [anticuboctahedron]"}, "lowest_mixture_of_other_formulas": [{"formula": "Mg", "share_of_atoms": 0.812}, {"formula": "CaMg2", "space_group": "P6_3/mmc", "share_of_atoms": 0.188, "formation_energy_eV_per_atom": -0.131, "structure_is_from": "the Materials Project"}], "energy_above_that_mixture_meV_per_atom": 37}, "notes_on_the_results": {"notes": ["No moments survive from a start with parallel spins."]}, "run_times": {"relaxation_and_ground_state": ["The learned potential PET-MAD, first guess at the structure, which DFT may not use (16 atoms): 11 s on 4 vCPUs (AMD EPYC).", "r²SCAN single point, 3 runs (16 atoms): from 13 s (144 k-points, light settings) to 33 s (144 k-points, spin-polarised, light settings) on 4 vCPUs (AMD EPYC), summing to 64 s.", "r²SCAN single point (16 atoms, 700 k-points): 14 s on 16 vCPUs (AMD EPYC).", "r²SCAN relaxation, 2 runs (16 atoms): 13 s (144 k-points, 5 steps) and 20 s (700 k-points, 4 steps) on 16 vCPUs (AMD EPYC).", "r²SCAN single point with band energies (16 atoms, 144 k-points, bands at 74 k-points): 17 s on 16 vCPUs (AMD EPYC).", "Together these used 22 vCPU-minutes."]}}